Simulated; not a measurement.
{"formula": "NbO2", "space_group": "C2/m", "property": "Seebeck coefficient against doping and temperature", "of": {"carriers": "electrons"}, "method": {"name": "Boltzmann equation at a constant relaxation time, on r²SCAN's bands with spin–orbit coupling", "program": "The DFT code and BoltzTraP2 26.3.1", "known_error": "In our tests on six undoped semimetals at 300 K, it had the wrong sign in four, and missed the measured coefficients by 9 to 177 μV/K. In later tests with the DFT code on ScAs and WSi₂, whose bands overlap by over 1 eV, it had the right signs, and missed their small coefficients by up to 7 μV/K. In our tests on 18 doped crystals with gaps under 1 eV in r²SCAN, it missed 76 measured coefficients by 24 μV/K in the median, and nine in ten by under 100."}, "notes": ["BoltzTraP2 interpolated the bands from 269 k-points that symmetry leaves distinct, and misses further points near the edges by about 1 meV.", "Each mass is that of one parabolic band with as many electrons and the same conductivity or Seebeck coefficient. Those are of the electrons alone, and count the undoped crystal's own among them.", "The values without an axis are for grains of all orientations side by side. In so low a symmetry the axes are the conductivity's principal ones, which are found anew at each doping and temperature.", "While one sign of carrier conducts, the coefficient depends on how the relaxation time changes with energy, and not on its length. The second set of values has scattering in proportion to the density of states, which in doped crystals missed measurements by more, nearly always falling short, and sometimes had the wrong sign. Among undoped semimetals it had the measured sign in CoSi, NbP, NbAs, TaAs and ScAs, but on r²SCAN's bands not in Fe₂VAl.", "Doping only moves the Fermi level in the static crystal's bands, which is crude at 10²¹ per cm³. Phonon drag and polarons are left out, and whether the crystal can be so doped or so heated isn't calculated."], "caution": "Some of these results are doubtful; see the notes after them.", "structure": {"cell": {"a": 13.191, "b": 3.87, "c": 6.842, "beta": 111.56}, "sites": [["Nb", "4i", 0.0892, 0, 0.1561], ["Nb", "4i", 0.1932, 0, 0.7659], ["O", "4i", 0.0641, 0, 0.8335], ["O", "4i", 0.1387, 0, 0.4868], ["O", "4i", 0.2654, 0, 0.1548], ["O", "4i", 0.3611, 0, 0.8276]], "relaxed_in": "r²SCAN", "starting_structure": "a calculated one from the Alexandria database"}, "values": {"net_doping_per_cm3": [1e+18, 1e+19, 1e+20, 1e+21], "seebeck_coefficient_microvolt_per_K": {"300 K": [0, -3, -36, -53], "600 K": [-27, -28, -38, -74], "900 K": [-45, -46, -49, -71]}, "seebeck_coefficient_with_scattering_by_density_of_states_microvolt_per_K": {"300 K": [-70, -70, -71, -28], "600 K": [-80, -80, -79, -57], "900 K": [-81, -81, -80, -65]}, "seebeck_coefficient_by_axis_microvolt_per_K": {"best conducting": {"300 K": [-39, -42, -68, -61], "600 K": [-62, -63, -72, -88], "900 K": [-74, -74, -77, -86]}, "second": {"300 K": [40, 35, -14, -37], "600 K": [14, 13, 1, -48], "900 K": [-3, -4, -8, -44]}, "third": {"300 K": [24, 25, 23, -61], "600 K": [0, 0, -7, -67], "900 K": [-29, -29, -32, -62]}}, "conductivity_over_relaxation_time_1e18_per_ohm_m_s": {"300 K": [4.5, 4.5, 4.8, 15], "600 K": [9.2, 9.2, 9.4, 15], "900 K": [13, 13, 14, 17]}, "conductivity_over_relaxation_time_by_axis_1e18_per_ohm_m_s": {"best conducting": {"300 K": [6.4, 6.4, 7.1, 26], "600 K": [14, 14, 15, 27], "900 K": [22, 22, 22, 31]}, "second": {"300 K": [5.2, 5.1, 5.2, 14], "600 K": [9.5, 9.5, 9.5, 13], "900 K": [13, 13, 13, 14]}, "third": {"300 K": [2.1, 2.0, 2.0, 5.1], "600 K": [3.9, 3.9, 3.9, 5.5], "900 K": [5.4, 5.4, 5.5, 6.5]}}, "undoped_seebeck_coefficient_microvolt_per_K": {"300 K": 1, "600 K": -27, "900 K": -45}, "undoped_seebeck_coefficient_with_scattering_by_density_of_states_microvolt_per_K": {"300 K": -70, "600 K": -80, "900 K": -81}, "undoped_seebeck_coefficient_by_axis_microvolt_per_K": {"best conducting": {"300 K": -39, "600 K": -62, "900 K": -74}, "second": {"300 K": 40, "600 K": 14, "900 K": -3}, "third": {"300 K": 24, "600 K": 0, "900 K": -28}}, "undoped_conductivity_over_relaxation_time_1e18_per_ohm_m_s": {"300 K": 4.5, "600 K": 9.2, "900 K": 13}, "undoped_conductivity_over_relaxation_time_by_axis_1e18_per_ohm_m_s": {"best conducting": {"300 K": 6.4, "600 K": 14, "900 K": 22}, "second": {"300 K": 5.2, "600 K": 9.5, "900 K": 13}, "third": {"300 K": 2.1, "600 K": 3.9, "900 K": 5.4}}, "undoped_carriers_of_each_sign_per_cm3": {"300 K": 1.5e+20, "600 K": 4e+20, "900 K": 7.2e+20}, "fermi_level_above_the_conduction_band_bottom_eV": {"300 K": [0.04, 0.04, 0.05, 0.17], "600 K": [0.06, 0.06, 0.07, 0.16], "900 K": [0.09, 0.09, 0.1, 0.17]}, "conductivity_mass_in_electron_masses": {"300 K": [1.5, 1.5, 1.6, 1.9], "600 K": [1.8, 1.8, 1.8, 2.1], "900 K": [2.1, 2.1, 2.2, 2.3]}, "seebeck_mass_in_electron_masses": {"300 K": [1.9, 1.9, 1.9, 1.8], "600 K": [1.8, 1.8, 1.8, 1.7], "900 K": [1.7, 1.7, 1.7, 1.6]}, "highest_power_factor_over_relaxation_time_1e10_W_per_m_K2_s": {"300 K": 5.0, "600 K": 8.4, "900 K": 8.7}, "doping_at_that_power_factor_per_cm3": {"300 K": 6e+20, "600 K": 1e+21, "900 K": 1e+21}, "seebeck_coefficient_at_that_power_factor_microvolt_per_K": {"300 K": -70, "600 K": -74, "900 K": -71}, "overlap_of_these_bands_eV": 0.04}, "ground_state": {"method": "r²SCAN", "program": "dft", "energy_above_hull_meV_per_atom": 47, "magnetic_order": "none"}, "notes_on_the_results": {"notes": ["The undoped crystal's own electrons and holes change the coefficient by 10 μV/K or more up to 10²⁰ per cm³ at 300 K, up to 10²¹ at 600 K and up to 10²¹ at 900 K, and the second set's often at heavier doping and lower temperature too. Those values hang on the overlap, and on giving electrons and holes the same relaxation time. r²SCAN can close a real gap. HSE06 gives these bands a gap of 0.33 eV.", "The bands have an overlap of 0.04 eV, against a gap or overlap of under 0.05 eV without spin–orbit coupling. A narrow gap or an overlap can change much with the method, and these results with it.", "Within 0.3 eV of their bottom, the conduction bands have minima at the zone-boundary point k = (1, 0, 0) (one valley). Here k is in the reciprocal axes of the conventional cell. Valleys with a barrier of under 15 meV between them count as one.", "If the real crystal has a gap, even HSE06 may leave it too narrow or closed, since the structure was relaxed without one, which can move the bonds that set it.", "The undoped values hang on the overlap, and the coefficient above all on the assumption that electrons and holes have the same relaxation time. At 300 K the two sets disagree even in its sign, so the bands alone don't settle it.", "The highest power factor is sought among the dopings of 10¹⁷ to 10²¹ per cm³ that give the coefficient the carriers' own sign, and leave the Fermi level within 0.5 eV of the overlap. At 600 and 900 K it is still rising at one of those limits. At 300, 600 and 900 K its coefficient is under 100 μV/K in size, so the carriers' own conduction of heat would leave a poor thermoelectric.", "The remaining notes are on the crystal's structure and ground state.", "The crystal lies 47 meV per atom above another structure of this formula, one from the Materials Project in space group I4_1/a.", "The ground state's bands, in r²SCAN, touch or overlap only slightly, and that functional can close a real gap."]}, "run_times": {"this_property": ["r²SCAN+SOC single point with band energies, 2 runs (12 atoms, 384 k-points): 30 s (bands at 80 k-points) and 45 s (bands at 229 k-points) on 16 vCPUs (AMD EPYC).", "BoltzTraP2, band interpolation and Boltzmann transport (12 atoms, 6 bands, 269 irreducible k-points): 4 s on 4 vCPUs (AMD EPYC).", "BoltzTraP2, band interpolation and search for valleys (12 atoms, 6 bands, 269 irreducible k-points): 2 s on 4 vCPUs (AMD EPYC).", "Together these used 20 vCPU-minutes."]}}